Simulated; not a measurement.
{"formula": "Ba3Al2PuO8", "space_group": "P-3m1", "property": "orbital make-up of the electronic states", "method": {"name": "r²SCAN+U (U = 1 eV on Pu), with Löwdin's projections of the states", "program": "dft", "known_error": "We haven't tested it with a U on an f shell, and without a U another choice of orbitals often changes a share by 10 to 60% of itself, and typically moves a centre by 0.1 eV, or by 0.3 for an early metal's d and 0.7 for a metal's p."}, "notes": ["The DFT code projects the states on free atoms' orbitals, made orthogonal by Löwdin's method, and our own script averages over energy, so counts and shares are approximate.", "A shell's centre is the mean energy of the middle 80% of its filled states, over all its element's atoms, and its marks are the means around their 10% and 90% points. Its count includes its share of the bonds, so a formally empty shell has one too.", "What a shell has below the lowest energy that is counted, as in the 2s bands of N, O and F, is left out, so its count can be short.", "Energies are from the valence-band top, and states are counted down to −12 eV, or −17 for Ba 5p. A shell may have gaps between its marks, so its centre is a mean and needn't be a level. Weight in a distant band can pull a mark far out, and the centre too.", "The U lowers the filled states of the shell that it acts on and raises the empty ones, so these figures depend on its size.", "In reality the 5f states of Pu are much changed by spin–orbit coupling and by correlation, which are left out, so their figures are only a rough guide.", "The shares of the highest filled and the lowest empty state are means over any states that are degenerate with them. Those within 0.3 eV can differ, since a flatter band nearby can outweigh that state.", "The rest of the states lies in shells that aren't named, such as most elements' outer s, or in no orbital, as between the atoms. Most metals' empty p shells aren't projected on, so their neighbours' counts and shares take in part of that weight.", "The empty d shell of Ba is projected on for the shares, and not for the counts.", "The d shells of Ba and Pu are wide enough to take in part of the neighbours' states, so their weight in the filled states can be too high.", "These states are calculated without spin–orbit coupling, which would split Ba 5p.", "The remaining notes are on the crystal's structure and ground state.", "r²SCAN+U can choose the wrong magnetic order, or give one to a crystal that really has none."], "caution": "The crystal's structure or ground state is in some doubt; see the notes after the results.", "structure": {"cell": {"a": 5.874, "c": 7.526}, "sites": [["Ba", "1a", 0, 0, 0], ["Ba", "2d", "1/3", "2/3", 0.3194], ["Al", "2d", "1/3", "2/3", 0.7784], ["Pu", "1b", 0, 0, 0.5], ["O", "2d", "1/3", "2/3", 0.0051], ["O", "6i", 0.1727, 0.8273, 0.6818]], "relaxed_in": "r²SCAN+U (U = 1 eV on Pu)", "starting_structure": "a calculated one from the Alexandria database"}, "values": {"filled_shells": {"Ba 5p": {"electrons_per_atom": 5.9, "centre_eV": -11.3, "lower_mark_eV": -11.7, "upper_mark_eV": -10.2}, "Al 3p": {"electrons_per_atom": 0.8, "centre_eV": -3.15, "lower_mark_eV": -7.1, "upper_mark_eV": -1.2}, "Pu 6d": {"electrons_per_atom": 1.6, "centre_eV": -3.57, "lower_mark_eV": -8.1, "upper_mark_eV": -2.4}, "Pu 5f": {"electrons_per_atom": 4.8, "centre_eV": -1.35, "lower_mark_eV": -3.2, "upper_mark_eV": -0.1}, "O 2p": {"electrons_per_atom": 5.1, "centre_eV": -2.29, "lower_mark_eV": -4.3, "upper_mark_eV": -0.7}}, "shares_within_0.3_eV_of_the_valence_band_top_percent": {"Pu 5f": 52, "O 2p": 44, "Ba 5d": 2, "the rest": 2}, "shares_within_0.3_eV_of_the_conduction_band_bottom_percent": {"Pu 5f": 87, "O 2p": 9, "Ba 5d": 1, "the rest": 2}, "shares_of_the_highest_filled_state_percent": {"O 2p": 53, "Pu 5f": 44, "Ba 5d": 1, "the rest": 2}, "shares_of_the_lowest_empty_state_percent": {"Pu 5f": 90, "O 2p": 6, "Ba 5d": 2, "the rest": 3}, "other_spins_edge_below_the_valence_band_top_eV": 0.28, "other_spins_edge_above_the_conduction_band_bottom_eV": 1.09, "top_and_bottom_have_opposite_spins": false}, "ground_state": {"method": "r²SCAN+U", "program": "dft", "energy_above_hull_meV_per_atom": 58, "magnetic_order": "ferromagnetic", "kind_of_order_is_decided_in_this_method": false}, "notes_on_the_results": {"notes": ["The highest energy at which Ba 5p holds most of the states is −10.82 eV, and the next band begins 5.40 eV above that.", "The remaining notes are on the crystal's structure and ground state.", "The ground state's moments on plutonium are the spins alone, without the orbital moments that spin–orbit coupling brings. The real moments on plutonium, and their order, may be quite different, or they may vanish.", "The magnetic order is undecided, since the lowest states are too close to rank with confidence.", "The gap depends on the order: in r²SCAN+U and on the same k-points, another state, with opposed spins and no net moment, has a gap that is 0.09 eV wider.", "The electrons with a U may settle in several states, and this is the lowest that a search found in this cell."]}, "run_times": {"this_property": ["r²SCAN+U single point with density of states, 2 runs (14 atoms, 100 k-points, 968-point k-mesh for the density of states, spin-polarised): 29 to 35 s each on 16 vCPUs.", "Of these, the runs added for the analysis of the shells (methods run: r²SCAN+U) used 9.3 vCPU-minutes.", "Of these, the runs added for the analysis of the band edges (methods run: r²SCAN+U) used 7.7 vCPU-minutes.", "A calculation may also rest on runs that weren't added for it."]}}